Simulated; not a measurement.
{"title": "Diffusion of Bi through TiC, by Ti vacancies", "series": ["Bi in conducting carbides, on a metal's site", "Guests in TiC, on the Ti site"], "method": "Plane-wave PAW DFT in our DFT code, in a neutral periodic cell of the ideal crystal, of fixed size, at 0 K, with no zero-point energy or spin–orbit coupling. The learned potentials PET-MAD-S 1.6 and PET-OMat-S 1.0 proposed starting structures, and give none of the values. r²SCAN relaxed them with quicker settings: a 2×2×2 k-mesh, a smearing of 0.2 eV, coarser grids, larger cores for a host's late metals, and plane waves that fade out around 390 eV. r²SCAN's energies are single points at those structures, on a 6×6×6 mesh (interpolated from a coarser one) with that cutoff at 390 eV and a search for lower electronic and magnetic states, and are extrapolated from a smearing of 0.1 eV to none. PBEsol, RPBE and optB86b-vdW gave single points on the coarse mesh, with spin only where r²SCAN has moments and with those structures stretched to each one's own lattice, and take r²SCAN's correction for the mesh.", "search": "As the barrier was high, each potential led a search of its own. In the one that is kept, the potential found 71 forms and tried 255 paths between them. Over both, r²SCAN made 117 relaxations, screened the saddles that could matter by single points, and made 101 climbing-image elastic bands, from bent starts. No saddle's vibrations were calculated. The search allows one vacancy, within 5.6 Å of the guest, and at most one host atom on a wrong site, so it leaves out clusters of vacancies. This is diffusion through the perfect lattice, while in a real film grain boundaries are often much faster.", "definitions": "The migration barrier is the highest saddle of the lowest path found on which the guest can travel without end, over the defect's lowest form. The pair has to travel as a whole, so the vacancy must also get round the guest, or leave it and come back. A binding energy is positive where the two attract. The activation energies are the highest saddle over the lone guest on its site, with and without the cost of making the vacancy, and hold at low temperature while few guests are paired. But where a vacancy costs less than the binding energy, most guests on these sites are paired in equilibrium, so the one with equilibrium vacancies counts from the pair, and equals the migration barrier. Clusters aren't allowed for. A guest that prefers another sort of site has to pay that difference too. A removed host atom goes to a reservoir at either of two limits. Each is where the host meets that pure element (hexagonal close-packed Ti; diamond) or, if that comes first, where the other element's vacancies cost nothing. Each method has its own limits, which are named as in r²SCAN. These are outer bounds, which ignore antisites, the host's other compounds and any that the guest would form. A relaxation volume is by how much the defect would swell a free crystal, and directions are on the conventional cell's three axes.", "known_errors": "Against measurements, the main method's activation energies with equilibrium vacancies, taken at a pure element's chemical potential or midway between the two and not at these records' narrower limits, were 51% off on average (2.25 eV, and at worst 101% too high, for Mo in MoSi₂) for 10 cases in TiC, ZrC, NbC, NiAl, MoSi₂, TiSi₂, CoSi₂ and TiN, and 9 were too high. That misses our mark for the values. The other functionals erred alike. The cell's size and the search's limits explain a part. The rest, which wasn't tested, is probably that real samples are off stoichiometry, and diffuse by clusters of defects or along boundaries. So diffusion in a real film may be many decades faster. The barrier wasn't checked apart from the other terms. In tests, a final mesh 1.6 times as dense moved 9 barriers by 0.01 eV on average (0.4% of their size, and 0.03 eV at most), and 21 vacancies' formation energies by 0.03 eV on average (1.4% of their size, and 0.13 eV at most). Cells of twice the size moved 14 barriers by 0.09 eV on average (3.0% of their size, and 0.39 eV at most), and 12 vacancies' formation energies by 0.07 eV on average (2.3% of their size, and 0.29 eV at most). VASP in our DFT code's place moved 7 barriers by 0.01 eV on average (0.3% of their size, and 0.02 eV at most), and 4 vacancies' formation energies by 0.01 eV on average (0.3% of their size, and 0.02 eV at most). The search can miss a lower path or form. Of 53 routes that a test searched again, twice as hard and with other potentials, 4 ended with a saddle or a resting form over 0.1 eV lower, and 2 with one that much higher, by up to 23% of the barrier. Binding energies are less sure in proportion. The denser mesh moved 7 of them by 0.03 eV on average (9% of their size, and 0.06 eV at most), and the larger cells moved 10 by 0.04 eV (10%, and 0.14 eV at most).", "host": {"name": "TiC", "structure": "rock salt", "space_group": "Fm-3m (225)", "r²SCAN lattice constants, Å": [4.328, 4.328, 4.328], "r²SCAN bulk modulus, GPa": 263, "supercell": "128 sites, at least 12.24 Å from their images", "formation energy, eV per atom": {"r²SCAN": -1.04, "PBEsol": -0.93, "RPBE": -0.88, "optB86b-vdW": -0.97}, "r²SCAN mean Bader charges, e": {"Ti": 1.79, "C": -1.79}, "r²SCAN chemical potentials, in eV from the pure elements'": {"Ti-rich (where C vacancies cost nothing)": {"Ti": -1.29, "C": -0.8}, "C-rich": {"Ti": -2.09, "C": 0.0}}}, "values": {"migration barrier, eV": {"r²SCAN": 5.63, "PBEsol": 6.0, "RPBE": 5.47, "optB86b-vdW": 5.62}, "vacancy's formation energy, eV": {"against pure Ti": {"r²SCAN": 6.41, "PBEsol": 5.8, "RPBE": 5.31, "optB86b-vdW": 6.28}, "Ti-rich (where C vacancies cost nothing)": {"r²SCAN": 5.12, "PBEsol": 4.61, "RPBE": 4.05, "optB86b-vdW": 5.2}, "C-rich": {"r²SCAN": 4.32, "PBEsol": 3.94, "RPBE": 3.55, "optB86b-vdW": 4.34}}, "activation energy with equilibrium vacancies, eV": {"Ti-rich (where C vacancies cost nothing)": {"r²SCAN": 7.56, "PBEsol": 7.37, "RPBE": 6.44, "optB86b-vdW": 7.51}, "C-rich": {"r²SCAN": 6.76, "PBEsol": 6.7, "RPBE": 5.94, "optB86b-vdW": 6.64}}, "the lone vacancy": "It rebuilds itself, which gains 3.09 eV in r²SCAN with the quicker settings. Empty or shared sites: Ti, C, C. An atom of C lies off the sites, 1.49 Å from an atom of C. An atom of C lies off the sites, 1.49 Å from an atom of C.", "binding energy of the lowest pair, eV": {"r²SCAN": 3.2, "PBEsol": 3.24, "RPBE": 3.09, "optB86b-vdW": 3.32}, "activation energy at a fixed concentration of vacancies, eV": {"r²SCAN": 2.44, "PBEsol": 2.76, "RPBE": 2.38, "optB86b-vdW": 2.3}, "the path's highest hop that moves the guest": {"in which": "an atom of C moves 2.95 Å and the guest moves 1.28 Å", "its top over the lowest pair, eV": {"r²SCAN": 5.63, "PBEsol": 6.0, "RPBE": 5.47, "optB86b-vdW": 5.62}}, "directions": "That barrier is for travel in all three dimensions.", "agreement": "r²SCAN, PBEsol, RPBE and optB86b-vdW put the migration barrier from 5.47 to 6.00 eV, a spread of 9% of r²SCAN's value."}, "rates": {"about": "Each is log₁₀ of a rate in s⁻¹, as ν exp(−E/kT) with that functional's energy. ν is 6.7 THz, the frequency in a sine-shaped well of the limiting hop's r²SCAN height, length and mass. That leaves out the entropy and the number of equivalent hops, which can add two or more decades, and an error of 0.1 eV is 0.75 decades at 400 °C.", "one pair's passages over the highest saddle": {"100 °C": {"r²SCAN": -63.2, "PBEsol": -68.2, "RPBE": -61.1, "optB86b-vdW": -63.1}, "400 °C": {"r²SCAN": -29.3, "PBEsol": -32.1, "RPBE": -28.1, "optB86b-vdW": -29.2}, "800 °C": {"r²SCAN": -13.6, "PBEsol": -15.4, "RPBE": -12.9, "optB86b-vdW": -13.6}}}, "the lowest form, in r²SCAN": {"form": "The guest is on a site of Ti, 0.37 Å from its centre. Empty or shared sites: C (1.9 Å from the guest), C (1.9 Å from the guest), Ti (2.7 Å from the guest). An atom of C (3.2 Å from the guest) lies off the sites, 1.46 Å from an atom of C. An atom of C (3.2 Å from the guest) lies off the sites, 1.46 Å from an atom of C.", "guest's nearest atoms' distances, Å": {"C": [2.35, 2.35, 2.47, 2.47], "Ti": [3.01, 3.01, 3.04, 3.04]}, "guest's Bader charge, e": 0.63, "guest's Bader volume, Å³": 22.0, "guest's moment, μB": 0.0, "relaxation volume, Å³": 8.0, "atoms around the guest (x y z from it, Å)": "C -2.33 -0.25 0.25; C 2.33 -0.25 0.25; C 0.00 -2.46 0.25; C 0.00 -0.25 2.46; Ti 2.34 1.89 0.27; Ti -2.34 -0.27 -1.89; Ti -2.34 1.92 0.29; Ti 2.34 -0.29 -1.92; Ti 0.00 1.87 2.54; Ti 0.00 -2.54 -1.87; C 0.58 1.88 -2.58; C -0.58 2.58 -1.88; C -1.89 1.94 -1.84; C 1.89 1.84 -1.94; Ti -2.19 -0.26 2.43; Ti 2.19 -2.43 0.26; Ti -2.20 -2.43 0.26; Ti 2.20 -0.26 2.43; Ti 0.00 -2.40 2.40"}, "the highest saddle, in r²SCAN": {"on a hop in which": "an atom of C moves 2.95 Å and the guest moves 1.28 Å", "guest's nearest atoms' distances, Å": {"C": [2.21, 2.31, 2.34, 2.37, 2.42, 2.42]}, "guest's Bader charge, e": 1.14, "guest's Bader volume, Å³": 17.9, "guest's moment, μB": 0.0, "relaxation volume, Å³": 17.2, "atoms around the guest (x y z from it, Å)": "C -2.20 0.03 0.22; C 0.18 -2.29 0.21; C 0.31 2.30 0.26; C 0.17 0.03 2.36; C 2.40 0.31 -0.01; C 1.80 1.33 -0.92; Ti -2.19 0.05 -1.94; Ti -2.05 -2.19 0.21; Ti 0.16 -2.30 -1.94; Ti -2.04 2.22 0.18; Ti -2.00 0.03 2.37; Ti 0.18 -2.17 2.38; Ti 2.35 -2.22 0.18; Ti 0.18 2.23 2.39; Ti 2.58 -0.13 -2.12; Ti 2.33 0.06 2.41; C -1.98 -2.13 -1.94"}, "path": {"about": "Energies here are r²SCAN's with the quicker settings, over form A, which is the lowest with the final ones. These hops can be repeated without end, and each round advances the guest by 1.53 Å along [1 0 1] on average.", "forms": {"A": {"energy, eV": 0.0, "form": "The guest is on a site of Ti, 0.37 Å from its centre. Empty or shared sites: C (1.9 Å from the guest), C (1.9 Å from the guest), Ti (2.7 Å from the guest). An atom of C (3.2 Å from the guest) lies off the sites, 1.46 Å from an atom of C. An atom of C (3.2 Å from the guest) lies off the sites, 1.46 Å from an atom of C."}, "B": {"energy, eV": 1.53, "form": "The guest is on a site of Ti, 0.33 Å from its centre. Empty or shared sites: C (1.8 Å from the guest), Ti (2.8 Å from the guest). An atom of C (3.1 Å from the guest) lies off the sites, 1.47 Å from an atom of C."}, "C": {"energy, eV": 4.78, "form": "The guest lies off the sites, 1.16 Å from the nearest. Empty or shared sites: C (1.2 Å from the guest), Ti (1.6 Å from the guest), Ti (1.6 Å from the guest). An atom of C (3.1 Å from the guest) lies off the sites, 1.51 Å from an atom of C."}, "D": {"energy, eV": 0.81, "form": "The guest is on a site of Ti, 0.24 Å from its centre. Empty or shared sites: C (1.9 Å from the guest), Ti (2.9 Å from the guest), C (4.7 Å from the guest). An atom of C (2.9 Å from the guest) lies off the sites, 1.47 Å from an atom of C. An atom of C (3.4 Å from the guest) lies off the sites, 1.49 Å from an atom of C."}, "E": {"energy, eV": 1.71, "form": "The guest lies off the sites, 0.79 Å from the nearest. Empty or shared sites: Ti (0.8 Å from the guest), C (1.4 Å from the guest), Ti (2.4 Å from the guest). An atom of C (3.3 Å from the guest) lies off the sites, 1.49 Å from an atom of C."}, "F": {"energy, eV": 2.2, "form": "The guest is on a site of Ti, 0.68 Å from its centre. Empty or shared sites: C (1.5 Å from the guest), Ti (2.5 Å from the guest). An atom of C (3.2 Å from the guest) lies off the sites, 1.34 Å from an atom of C."}, "G": {"energy, eV": 2.34, "form": "The guest is on a site of Ti, 0.38 Å from its centre. Empty or shared sites: C (1.8 Å from the guest), C (2.0 Å from the guest), Ti (2.7 Å from the guest). An atom of C (3.3 Å from the guest) lies off the sites, 1.34 Å from an atom of C. An atom of C (3.5 Å from the guest) lies off the sites, 1.49 Å from an atom of C."}, "H": {"energy, eV": 2.01, "form": "The guest lies off the sites, 0.74 Å from the nearest. Empty or shared sites: Ti (0.7 Å from the guest), C (1.6 Å from the guest), C (1.9 Å from the guest), Ti (2.3 Å from the guest). An atom of C (3.2 Å from the guest) lies off the sites, 1.49 Å from an atom of C. An atom of C (3.7 Å from the guest) lies off the sites, 1.58 Å from an atom of C."}, "I": {"energy, eV": 2.18, "form": "The guest is on a site of Ti, 0.61 Å from its centre. Empty or shared sites: C (1.7 Å from the guest), C (1.9 Å from the guest), Ti (2.5 Å from the guest). An atom of C (3.3 Å from the guest) lies off the sites, 1.49 Å from an atom of C. An atom of C (3.7 Å from the guest) lies off the sites, 1.48 Å from an atom of C."}, "J": {"energy, eV": 2.48, "form": "The guest is on a site of Ti, 0.45 Å from its centre. Empty or shared sites: C (1.8 Å from the guest), C (2.0 Å from the guest), Ti (2.6 Å from the guest). An atom of C (3.3 Å from the guest) lies off the sites, 1.34 Å from an atom of C. An atom of C (3.7 Å from the guest) lies off the sites, 1.49 Å from an atom of C."}, "K": {"energy, eV": 3.39, "form": "The guest is on a site of Ti, 0.53 Å from its centre. Empty or shared sites: C (1.8 Å from the guest), C (1.9 Å from the guest), Ti (2.5 Å from the guest). An atom of C (3.2 Å from the guest) lies off the sites, 1.34 Å from an atom of C. An atom of C (4.9 Å from the guest) lies off the sites, 1.53 Å from an atom of C."}, "L": {"energy, eV": 4.16, "form": "The guest is on a site of Ti, 0.26 Å from its centre. Empty or shared sites: C (2.0 Å from the guest), C (2.0 Å from the guest), Ti (4.1 Å from the guest). An atom of C (3.3 Å from the guest) lies off the sites, 1.49 Å from an atom of C. An atom of C (4.3 Å from the guest) lies off the sites, 1.34 Å from an atom of C."}, "M": {"energy, eV": 2.19, "form": "The guest is on a site of Ti, 0.27 Å from its centre. Empty or shared sites: C (1.9 Å from the guest), Ti (4.1 Å from the guest). An atom of C (4.7 Å from the guest) lies off the sites, 1.49 Å from an atom of C."}}, "hops": [{"from": "A", "to": "B", "in which": "an atom of C moves 2.06 Å and an atom of C moves 1.46 Å", "top, eV": 2.28}, {"from": "B", "to": "C", "in which": "an atom of C moves 2.95 Å and the guest moves 1.28 Å", "top, eV": 5.63}, {"from": "C", "to": "B", "in which": "an atom of C moves 2.95 Å and the guest moves 1.28 Å", "top, eV": 5.63}, {"from": "B", "to": "A", "in which": "an atom of C moves 2.06 Å and an atom of C moves 1.46 Å", "top, eV": 2.28}, {"from": "A", "to": "D", "in which": "an atom of C moves 2.62 Å", "top, eV": 2.38}, {"from": "D", "to": "E", "in which": "an atom of C moves 1.77 Å", "top, eV": 2.74}, {"from": "E", "to": "F", "in which": "an atom of C moves 0.6 Å", "top, eV": 2.21}, {"from": "F", "to": "G", "in which": "an atom of C moves 1.87 Å", "top, eV": 4.26}, {"from": "G", "to": "H", "in which": "an atom of C moves 0.69 Å", "top, eV": 2.5}, {"from": "H", "to": "I", "in which": "an atom of C moves 1.21 Å", "top, eV": 2.67}, {"from": "I", "to": "J", "in which": "an atom of C moves 0.69 Å", "top, eV": 2.63}, {"from": "J", "to": "K", "in which": "an atom of C moves 1.53 Å", "top, eV": 3.72}, {"from": "K", "to": "L", "in which": "an atom of Ti moves 1.92 Å", "top, eV": 4.45}, {"from": "L", "to": "M", "in which": "an atom of C moves 1.85 Å", "top, eV": 5.54}, {"from": "M", "to": "L", "in which": "an atom of C moves 1.85 Å", "top, eV": 5.54}, {"from": "L", "to": "K", "in which": "an atom of Ti moves 1.92 Å", "top, eV": 4.45}, {"from": "K", "to": "J", "in which": "an atom of C moves 1.53 Å", "top, eV": 3.72}, {"from": "J", "to": "I", "in which": "an atom of C moves 0.69 Å", "top, eV": 2.63}, {"from": "I", "to": "H", "in which": "an atom of C moves 1.21 Å", "top, eV": 2.67}, {"from": "H", "to": "G", "in which": "an atom of C moves 0.69 Å", "top, eV": 2.5}, {"from": "G", "to": "F", "in which": "an atom of C moves 1.87 Å", "top, eV": 4.26}, {"from": "F", "to": "E", "in which": "an atom of C moves 0.6 Å", "top, eV": 2.21}, {"from": "E", "to": "D", "in which": "an atom of C moves 1.77 Å", "top, eV": 2.74}, {"from": "D", "to": "A", "in which": "an atom of C moves 2.62 Å", "top, eV": 2.38}]}, "run_times": ["r²SCAN relaxation of the perfect supercell, in our DFT code (128 atoms): 61 s on 16 vCPUs (AMD EPYC).", "r²SCAN single points at the full cutoff, on the fine mesh with a search for lower electronic states, and on the coarse mesh, in our DFT code, 2 runs (127 to 128 atoms): 325 to 355 s each on 32 vCPUs (AMD EPYC).", "single points in PBEsol, RPBE, optB86b-vdW, in our DFT code, 2 runs (127 to 128 atoms): 92 to 114 s each on 8 vCPUs (AMD EPYC).", "relaxations of a reference crystal or molecule in each functional, in our DFT code, 8 runs (2 to 8 atoms): 4 to 50 s each on 8 vCPUs (AMD EPYC, Intel Xeon 6975P-C).", "a search for forms and paths with the learned potential PET-OMat-S 1.0, which only proposes structures (127 atoms): 3,584 s on 8 vCPUs (Intel Xeon).", "a stretch of the search for the lowest path, which is many r²SCAN relaxations and elastic bands, in our DFT code, 2 runs (127 atoms): 964 to 1,579 s each on one H100.", "a search for forms and paths with the learned potential PET-MAD-S 1.6, which only proposes structures (127 atoms): 15,780 s on 8 vCPUs (AMD EPYC).", "r²SCAN single points at the full cutoff, on the fine mesh with a search for lower electronic states, and on the coarse mesh, in our DFT code, 4 runs (127 to 128 atoms): 27 to 36 s each on one H100.", "single points in PBEsol, RPBE, optB86b-vdW, in our DFT code, 2 runs (127 to 128 atoms): 14 to 17 s each on one H100.", "a search for single sites' forms with the learned potential PET-OMat-S 1.0, which only proposes structures, 2 runs (127 to 128 atoms): 68 to 456 s each on 4 vCPUs (AMD EPYC).", "r²SCAN relaxations of one site, in our DFT code, 2 runs (127 to 128 atoms): 65 to 619 s each on 8 vCPUs (AMD EPYC, AMD EPYC 9755)."]}